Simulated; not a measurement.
{"formula": "Pa2GeS6", "space_group": "Pnnm", "property": "Bader charges", "method": {"name": "r²SCAN+rVV10, with Bader's analysis of the density", "program": "our DFT code", "known_error": "In our tests on over 100 crystals, our DFT code's and VASP's mean charges of an element differed by 0.01 e in the median, and by about 0.3 e at most, in perchlorates, where our DFT code's match a calculation with all the electrons."}, "notes": ["Sites are numbered by element in the order of the structure's list, and are given only where an element's atoms differ by 0.05 e or more.", "A Bader charge is not an oxidation state: in a salt it's usually smaller, and in an alloy it also counts how the atoms share the space.", "Our own script averages the atoms' charges, and gives any maximum of the density on a bond between two like atoms of a non-metal or metalloid to those atoms.", "The values leave out spin–orbit coupling.", "The remaining notes are on the crystal's structure and ground state.", "Few compounds of Pa have been made, so a missing competing phase is likelier than usual.", "The gap in r²SCAN+rVV10 is typically 20 to 30% too narrow, by our tests.", "With spin–orbit coupling a gap in r²SCAN+rVV10 is usually too narrow, so it needn't be nearer the real one than the gap without."], "values": {"mean_charges_e": {"Pa": 2.35, "Ge": 1.0, "S": -0.95}, "charges_of_unlike_sites_e": {"S1": -0.91, "S2": -0.97}, "mean_basin_volumes_Å3": {"Pa": 19.1, "Ge": 15.7, "S": 29.1}}, "structure": {"cell": {"a": 5.982, "b": 6.757, "c": 11.316}, "sites": [["Pa", "4e", 0, 0, 0.1786], ["Ge", "2c", 0, 0.5, 0], ["S", "4g", 0.2199, 0.1629, 0], ["S", "8h", 0.2482, 0.6776, 0.1613]], "relaxed_in": "r²SCAN+rVV10", "starting_structure": "a calculated one from the Alexandria database"}, "ground_state": {"method": "r²SCAN+rVV10", "program": "our DFT code", "energy_above_hull_meV_per_atom": 93, "magnetic_order": "none"}, "run_times": {"this_property": ["Our DFT code, r²SCAN+rVV10 single point with Bader charges (18 atoms, 90 k-points): 34 s on 16 vCPUs (Intel Xeon)."]}}